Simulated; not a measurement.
{"series": "O between Cu(111) and Co(0001)", "what_changes": "its amount", "about": "These values are gathered from the members' own records, and the series may have further members that aren't given here. A pair of members is compared in the methods that have both. The methods disagree on it if two put it in opposite orders, each by more than any stated margin, and it's otherwise too close to tell if one is within that margin. Signs are counted likewise. A percentage is null where the mean size is within the margin. Agreement between methods doesn't show that they're right.", "quantities": [{"quantity": "the specific resistance at 300 K, in fΩ m²", "methods_and_checks": ["Landauer transmission at zero bias between perfect leads, by plane-wave DFT, with every method on one structure. The value is 1/G − (1/G₁ + 1/G₂)/2, where G₁ and G₂ are the ballistic conductances of the two leads alone. In a magnet each spin's resistance is found alone, and the two are combined in parallel. A join with foreign atoms is in the lowest form that was found with the conductors' faces free to rearrange, and not as a process would leave it. Leads of one conductor are aligned or twinned, so their clean join has no ordinary grain boundary and little or no resistance, whereas two conductors' has its own. Its values can differ twofold between nearly tied forms, or between repeats. This method missed its lab check. On sharp joins of 27 pairs of elemental metals, the main method differed from the resistances measured in cold, mostly sputtered multilayers by a factor of 1.8 on average, with 16 too high, and several off by over threefold. A magnet counted by a quarter of the sum of its two spins' resistances. Without the 4 pairs that mix most in those samples the mean factor was 1.6. Where two pairs' measurements differ by over 75%, it ordered them rightly 83% of the time. Through a layer of h-BN it was many orders of magnitude under the one measurement, whose transferred sheet may not have been in clean contact. We found no usable measurement for a conducting liner, a residue or a compound's join."], "members": [{"member": "about 3 O atoms per nm²"}, {"member": "about 7.5 O atoms per nm²"}, {"member": "about 15 O atoms per nm²"}]}, {"quantity": "the least work of separation that was found, with the foreign atoms free to take either face, in J/m²", "methods_and_checks": ["Plane-wave DFT, at 0 K, with the other methods as single points. A join with foreign atoms is in the lowest form that was found with the conductors' faces free to rearrange, and not as a process would leave it. Leads of one conductor are aligned or twinned, so their clean join has no ordinary grain boundary and little or no resistance, whereas two conductors' has its own. Its values can differ twofold between nearly tied forms, or between repeats. The work of separation is the least that was found for a cut at the join, with the foreign atoms free to take any place on either face, so a fast crack may need more. The leads' atoms only relax after each such move, though that can rebuild a face. None comes from or goes to the bulk on parting, so the faces keep any vacancies of the join. Works of adhesion missed our lab check, on 12 similar pairs, nearly all with Cu. Clean cells at 0 K differed from the measurements, most of which were made hot, by 99% of their size on average (10 too high)."], "members": [{"member": "about 3 O atoms per nm²"}, {"member": "about 7.5 O atoms per nm²"}, {"member": "about 15 O atoms per nm²"}]}]}